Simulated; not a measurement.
{"pair": "Al–Fe", "atomic_numbers": [13, 26], "series": ["Short-range repulsion between Al and another atom", "Short-range repulsion between Fe and another atom"], "about": "The energy of two neutral atoms as they're pushed together, over that of the separate atoms in the same method. It sets how an ion scatters and slows in plasma etching, sputtering and implantation. Each value is that of the lowest electronic state found with the nuclei at rest. A real collision can be too fast to stay in that state, and can eject electrons, and in a solid the neighbours change the last few eV.", "method": "All-electron calculations in PySCF, spin-unrestricted, with scalar relativity (spin-free X2C), Gaussian nuclei, density fitting and no spin–orbit coupling. The basis is Dyall's uncontracted all-electron triple-zeta one, to which we added even-tempered diffuse functions, and d and f functions in its gaps. It has no counterpoise correction. Of the functionals, r²SCAN is the main one, and only ωB97M-V has a term for dispersion.", "search": "At each distance r²SCAN searched the spins and the numbers of filled σ, π, δ and φ orbitals, in the like double-zeta basis, with real orbitals and the symmetry C2v. It moved one electron at a time, tried the neighbouring distances' configurations and orbitals, and tried opposite spins on the two atoms. The other methods ranked up to twelve of its configurations within 2 eV of its lowest, in that basis. Its own lowest few and each of theirs were then run in the triple-zeta basis, where each method gives its lowest. They all start from r²SCAN's orbitals, so they can miss a state that it puts higher or lacks, as where Hartree–Fock would part the two spins further, or slide into another of the same symmetry. No solution's stability was tested, so one may be a saddle point, and too high. For each free atom, up to eight within 2 eV were run in every method. A d-block atom was also run from every high-spin filling of its s and d orbitals, and of their hybrids. Under about 100 eV, Hartree–Fock then made a like search of its own for the pair, and gives the lower of its two results. MP2 and CCSD(T) weren't run on that search's states.", "correlated_methods": "CCSD(T) is unrestricted MP2 in the triple-zeta basis, plus the difference between CCSD(T) and MP2 in the double-zeta one, without its highest empty orbitals. For the pair it's the lowest over the configurations that are lowest in r²SCAN, ωB97M-V or MP2. A run with an amplitude over 0.6 has broken down, and isn't counted, for the pair or for an atom. CCSD(T) also needs the same Hartree–Fock determinant in both bases. So under 100 eV it isn't given where a jump in the difference between their MP2 correlation energies suggests otherwise, as at about 0.2% of points. MP2 and CCSD(T) correlate the outer 35 of the 39 electrons, and are given only at distances where a gap still lies between those and the rest. In MP2 tests of four heavy pairs that freeze shallow shells, that raised the repulsion by up to 4% at 20 to 110 eV, and by up to 16% at a few eV.", "formulas": "ZBL, Kr–C and Molière aren't calculations of this pair. They're the general screened Coulomb formulas that simulators of sputtering and implantation use, with the last two on Firsov's screening length, as in SDTrimSP's manual (Mutzke et al., report IPP 2019-02).", "numerical_checks": "A sample of 89 pairs was searched again, about twice as widely. Atoms with open d shells are the hardest to search, and there is one such atom in 39 of those pairs, and two in 14. Of the sample's 1845 distances, the second search was over 0.05 eV lower at 5 (at worst by 0.08 eV, for Mg–La at 2.2 Å, or 4% of its energy of 2.11 eV), and the first at 4 (at worst by 0.12 eV, for Br–Zr at 2 Å, or 7.1% of its energy of -1.67 eV). At 24 test geometries of 12 pairs, a much finer grid, exact integrals on the same density, and dropping fewer nearly dependent functions each moved r²SCAN's repulsion by at most 0.004 eV, and at most 0.7%.", "lab_check": "This sort of pair hasn't been checked against measurements, which we have only for pairs of noble gases. Pairs of noble gases missed our check against 26 curves of 14 pairs, which were fitted to the scattering of fast beams between 1954 and 1974, and mostly come from one review (Leonas, Sov. Phys. Usp. 15, 266 (1973)). At the middles of those curves, from 0.4 to 78 eV, r²SCAN's closest approach is off by a mean 5.4% (the mark was 5%, the signed mean is +3.7% and the worst 13%), CCSD(T)'s by 5.4% and the ZBL formula's by 9.7%. In its changes between pairs, of a mean 0.61 Å, r²SCAN is off by 21% (the mark was a third), with the right sign in 219 of the 222 over 0.1 Å.", "doubts": ["Some of these results are doubtful; see the notes after them."], "free_atoms_in_r²SCAN": {"Al": {"spin": 1, "highest_filled_level_eV": -3.33}, "Fe": {"spin": 4, "highest_filled_level_eV": -4.53}}, "energies_eV": [{"distance_Å": 0.15, "r²SCAN": 11427.5, "LDA": 11413.0, "PBE0": 11425.6, "ωB97M-V": 11429.7, "Hartree–Fock": 11434.3, "MP2": 11428.0, "CCSD(T)": 11428.8, "ZBL": 11370.9, "Kr–C": 11548.5, "Molière": 11076.0}, {"distance_Å": 0.2, "r²SCAN": 6529.0, "LDA": 6516.2, "PBE0": 6527.0, "ωB97M-V": 6530.5, "Hartree–Fock": 6533.3, "MP2": 6528.0, "CCSD(T)": 6528.7, "ZBL": 6549.4, "Kr–C": 6717.5, "Molière": 6485.7}, {"distance_Å": 0.25, "r²SCAN": 4157.4, "LDA": 4145.4, "PBE0": 4155.3, "ωB97M-V": 4158.6, "Hartree–Fock": 4161.6, "MP2": 4156.5, "CCSD(T)": 4157.2, "ZBL": 4096.1, "Kr–C": 4260.5, "Molière": 4173.7}, {"distance_Å": 0.3, "r²SCAN": 2762.0, "LDA": 2752.1, "PBE0": 2760.6, "ωB97M-V": 2763.1, "Hartree–Fock": 2767.3, "MP2": 2761.9, "CCSD(T)": 2762.9, "ZBL": 2707.4, "Kr–C": 2857.7, "Molière": 2864.2}, {"distance_Å": 0.35, "r²SCAN": 1859.6, "LDA": 1851.5, "PBE0": 1858.5, "ωB97M-V": 1860.5, "Hartree–Fock": 1863.5, "MP2": 1858.7, "CCSD(T)": 1859.7, "ZBL": 1864.1, "Kr–C": 1993.7, "Molière": 2057.6}, {"distance_Å": 0.4, "r²SCAN": 1292.0, "LDA": 1284.9, "PBE0": 1291.2, "ωB97M-V": 1292.8, "Hartree–Fock": 1296.1, "MP2": 1291.1, "CCSD(T)": 1292.1, "ZBL": 1325.0, "Kr–C": 1432.7, "Molière": 1528.3}, {"distance_Å": 0.45, "r²SCAN": 926.5, "LDA": 919.9, "PBE0": 926.2, "ωB97M-V": 927.4, "Hartree–Fock": 932.3, "MP2": 926.1, "CCSD(T)": 927.4, "ZBL": 966.4, "Kr–C": 1053.8, "Molière": 1163.7}, {"distance_Å": 0.5, "r²SCAN": 682.8, "LDA": 676.3, "PBE0": 682.7, "ωB97M-V": 683.8, "Hartree–Fock": 690.4, "MP2": 682.3, "CCSD(T)": 684.2, "ZBL": 720.0, "Kr–C": 790.2, "Molière": 902.7}, {"distance_Å": 0.6, "r²SCAN": 397.2, "LDA": 391.3, "PBE0": 397.3, "ωB97M-V": 398.2, "Hartree–Fock": 405.7, "MP2": 396.1, "CCSD(T)": 398.7, "ZBL": 420.4, "Kr–C": 465.3, "Molière": 565.3}, {"distance_Å": 0.7, "r²SCAN": 245.8, "LDA": 241.0, "PBE0": 245.9, "ωB97M-V": 246.6, "Hartree–Fock": 253.4, "MP2": 245.4, "CCSD(T)": 247.2, "ZBL": 258.4, "Kr–C": 287.8, "Molière": 367.1}, {"distance_Å": 0.8, "r²SCAN": 151.8, "LDA": 147.6, "PBE0": 152.0, "ωB97M-V": 152.7, "Hartree–Fock": 158.7, "MP2": 151.1, "CCSD(T)": 152.9, "ZBL": 165.1, "Kr–C": 184.8, "Molière": 244.3}, {"distance_Å": 0.9, "r²SCAN": 91.67, "LDA": 88.14, "PBE0": 92.04, "ωB97M-V": 92.57, "Hartree–Fock": 98.56, "MP2": 90.74, "CCSD(T)": 92.59, "ZBL": 108.6, "Kr–C": 122.3, "Molière": 165.4}, {"distance_Å": 1.0, "r²SCAN": 55.72, "LDA": 52.61, "PBE0": 56.32, "ωB97M-V": 56.69, "Hartree–Fock": 62.13, "MP2": 54.92, "CCSD(T)": 56.65, "ZBL": 73.19, "Kr–C": 82.8, "Molière": 113.4}, {"distance_Å": 1.1, "r²SCAN": 34.84, "LDA": 32.0, "PBE0": 35.6, "ωB97M-V": 35.83, "Hartree–Fock": 40.6, "MP2": 34.45, "CCSD(T)": 35.85, "ZBL": 50.3, "Kr–C": 57.12, "Molière": 78.63}, {"distance_Å": 1.2, "r²SCAN": 21.8, "LDA": 19.62, "PBE0": 22.64, "ωB97M-V": 22.82, "Hartree–Fock": 26.93, "MP2": 21.46, "CCSD(T)": 22.97, "ZBL": 35.16, "Kr–C": 40.0, "Molière": 54.96}, {"distance_Å": 1.3, "r²SCAN": 13.74, "LDA": 11.82, "PBE0": 14.6, "ωB97M-V": 14.83, "Hartree–Fock": 18.54, "MP2": 13.52, "CCSD(T)": 14.99, "ZBL": 24.95, "Kr–C": 28.34, "Molière": 38.69}, {"distance_Å": 1.4, "r²SCAN": 8.607, "LDA": 7.164, "PBE0": 9.467, "ωB97M-V": 9.741, "Hartree–Fock": 13.19, "MP2": 7.309, "CCSD(T)": 10.01, "ZBL": 17.96, "Kr–C": 20.27, "Molière": 27.4}, {"distance_Å": 1.5, "r²SCAN": 5.203, "LDA": 3.604, "PBE0": 5.907, "ωB97M-V": 6.178, "Hartree–Fock": 9.625, "MP2": 6.353, "CCSD(T)": 6.447, "ZBL": 13.08, "Kr–C": 14.61, "Molière": 19.5}, {"distance_Å": 1.6, "r²SCAN": 2.873, "LDA": 1.253, "PBE0": 3.463, "ωB97M-V": 3.776, "Hartree–Fock": 6.993, "MP2": 3.487, "CCSD(T)": 4.002, "ZBL": 9.647, "Kr–C": 10.6, "Molière": 13.94}, {"distance_Å": 1.8, "r²SCAN": 0.159, "LDA": -1.269, "PBE0": 0.779, "ωB97M-V": 1.197, "Hartree–Fock": 3.618, "MP2": 1.448, "CCSD(T)": 1.289, "ZBL": 5.414, "Kr–C": 5.666, "Molière": 7.209}, {"distance_Å": 2.0, "r²SCAN": -1.183, "LDA": -2.293, "PBE0": -0.644, "ωB97M-V": -0.436, "Hartree–Fock": 2.001, "MP2": -0.025, "CCSD(T)": -0.244, "ZBL": 3.155, "Kr–C": 3.076, "Molière": 3.774}, {"distance_Å": 2.2, "r²SCAN": -1.827, "LDA": -2.688, "PBE0": -1.31, "ωB97M-V": -1.068, "Hartree–Fock": 0.891, "MP2": -0.483, "CCSD(T)": -0.844, "ZBL": 1.897, "Kr–C": 1.689, "Molière": 1.995}], "closest_approach": {"about": "The turning point of a head-on collision with that energy in the centre-of-mass frame, by interpolating each method's energies.", "values": [{"energy_eV": 1, "distance_Å": {"r²SCAN": 1.721, "LDA": 1.614, "PBE0": 1.778, "ωB97M-V": 1.819, "Hartree–Fock": 2.174, "MP2": 1.848, "CCSD(T)": 1.829, "ZBL": 2.468, "Kr–C": 2.378, "Molière": 2.42}, "formulas'_errors_in_%_of_r²SCAN's_distance": {"ZBL": 43.4, "Kr–C": 38.1, "Molière": 40.6}, "of_the_methods_but_Hartree–Fock": {"spread_in_%_of_r²SCAN's_distance": 13.6, "against_ZBL": "all stop the atoms closer together"}}, {"energy_eV": 3, "distance_Å": {"r²SCAN": 1.593, "LDA": 1.522, "PBE0": 1.625, "ωB97M-V": 1.647, "Hartree–Fock": 1.864, "MP2": 1.632, "CCSD(T)": 1.659, "ZBL": 2.019, "Kr–C": 2.008, "Molière": 2.072}, "formulas'_errors_in_%_of_r²SCAN's_distance": {"ZBL": 26.7, "Kr–C": 26.0, "Molière": 30.0}, "of_the_methods_but_Hartree–Fock": {"spread_in_%_of_r²SCAN's_distance": 8.6, "against_ZBL": "all stop the atoms closer together"}}, {"energy_eV": 10, "distance_Å": {"r²SCAN": 1.368, "LDA": 1.334, "PBE0": 1.388, "ωB97M-V": 1.394, "Hartree–Fock": 1.488, "MP2": 1.344, "CCSD(T)": 1.4, "ZBL": 1.588, "Kr–C": 1.618, "Molière": 1.7}, "formulas'_errors_in_%_of_r²SCAN's_distance": {"ZBL": 16.0, "Kr–C": 18.3, "Molière": 24.3}, "of_the_methods_but_Hartree–Fock": {"spread_in_%_of_r²SCAN's_distance": 4.8, "against_ZBL": "all stop the atoms closer together"}}, {"energy_eV": 30, "distance_Å": {"r²SCAN": 1.132, "LDA": 1.113, "PBE0": 1.138, "ωB97M-V": 1.139, "Hartree–Fock": 1.173, "MP2": 1.129, "CCSD(T)": 1.14, "ZBL": 1.246, "Kr–C": 1.283, "Molière": 1.374}, "formulas'_errors_in_%_of_r²SCAN's_distance": {"ZBL": 10.1, "Kr–C": 13.4, "Molière": 21.4}, "of_the_methods_but_Hartree–Fock": {"spread_in_%_of_r²SCAN's_distance": 2.3, "against_ZBL": "all stop the atoms closer together"}}, {"energy_eV": 100, "distance_Å": {"r²SCAN": 0.883, "LDA": 0.876, "PBE0": 0.883, "ωB97M-V": 0.884, "Hartree–Fock": 0.897, "MP2": 0.881, "CCSD(T)": 0.885, "ZBL": 0.92, "Kr–C": 0.951, "Molière": 1.034}, "formulas'_errors_in_%_of_r²SCAN's_distance": {"ZBL": 4.3, "Kr–C": 7.7, "Molière": 17.2}, "of_the_methods_but_Hartree–Fock": {"spread_in_%_of_r²SCAN's_distance": 1.0, "against_ZBL": "all stop the atoms closer together"}}, {"energy_eV": 300, "distance_Å": {"r²SCAN": 0.658, "LDA": 0.654, "PBE0": 0.658, "ωB97M-V": 0.659, "Hartree–Fock": 0.664, "MP2": 0.657, "CCSD(T)": 0.659, "ZBL": 0.668, "Kr–C": 0.691, "Molière": 0.749}, "formulas'_errors_in_%_of_r²SCAN's_distance": {"ZBL": 1.6, "Kr–C": 5.0, "Molière": 13.8}, "of_the_methods_but_Hartree–Fock": {"spread_in_%_of_r²SCAN's_distance": 0.7, "against_ZBL": "all stop the atoms closer together"}}, {"energy_eV": 1000, "distance_Å": {"r²SCAN": 0.4381, "LDA": 0.4371, "PBE0": 0.4381, "ωB97M-V": 0.4383, "Hartree–Fock": 0.4389, "MP2": 0.4381, "CCSD(T)": 0.4382, "ZBL": 0.4444, "Kr–C": 0.4589, "Molière": 0.4795}, "formulas'_errors_in_%_of_r²SCAN's_distance": {"ZBL": 1.4, "Kr–C": 4.7, "Molière": 9.4}, "of_the_methods_but_Hartree–Fock": {"spread_in_%_of_r²SCAN's_distance": 0.3, "against_ZBL": "all stop the atoms closer together"}}, {"energy_eV": 3000, "distance_Å": {"r²SCAN": 0.2897, "LDA": 0.2893, "PBE0": 0.2896, "ωB97M-V": 0.2897, "Hartree–Fock": 0.2899, "MP2": 0.2897, "CCSD(T)": 0.2897, "ZBL": 0.2871, "Kr–C": 0.2936, "Molière": 0.2935}, "formulas'_errors_in_%_of_r²SCAN's_distance": {"ZBL": -0.9, "Kr–C": 1.4, "Molière": 1.3}, "of_the_methods_but_Hartree–Fock": {"spread_in_%_of_r²SCAN's_distance": 0.2, "against_ZBL": "all stop the atoms farther apart"}}]}, "momentum_transfer_cross_section": {"about": "The classical scattering integral of 1 − cos θ over the impact area, at that energy in the centre-of-mass frame, by our own quadrature. A calculated curve counts only where it's positive, so the pair's attraction is left out. The nuclear stopping is the energy that the moving atom loses to one at rest, integrated over the impact area, and so is that area times half its loss in a head-on collision. It's for the elements' mean masses, and leaves out electronic stopping.", "values": [{"energy_eV": 100, "area_Å²": {"r²SCAN": 2.87, "LDA": 2.82, "PBE0": 2.88, "ωB97M-V": 2.88, "MP2": 2.85, "CCSD(T)": 2.88, "ZBL": 3.23, "Kr–C": 3.45, "Molière": 4.04}, "formulas'_errors_in_%_of_r²SCAN's_area": {"ZBL": 12.4, "Kr–C": 20.1, "Molière": 40.8}, "nuclear_stopping": {"Al on Fe": {"energy_in_the_laboratory_eV": 148, "eV_Å²": {"r²SCAN": 187.0, "ZBL": 210.0}}, "Fe on Al": {"energy_in_the_laboratory_eV": 307, "eV_Å²": {"r²SCAN": 387.0, "ZBL": 435.0}}}}, {"energy_eV": 300, "area_Å²": {"r²SCAN": 1.7, "LDA": 1.68, "PBE0": 1.7, "ωB97M-V": 1.7, "MP2": 1.7, "CCSD(T)": 1.71, "ZBL": 1.77, "Kr–C": 1.89, "Molière": 2.24}, "formulas'_errors_in_%_of_r²SCAN's_area": {"ZBL": 3.8, "Kr–C": 11.0, "Molière": 31.6}, "nuclear_stopping": {"Al on Fe": {"energy_in_the_laboratory_eV": 445, "eV_Å²": {"r²SCAN": 333.0, "ZBL": 345.0}}, "Fe on Al": {"energy_in_the_laboratory_eV": 921, "eV_Å²": {"r²SCAN": 689.0, "ZBL": 715.0}}}}, {"energy_eV": 1000, "area_Å²": {"r²SCAN": 0.799, "LDA": 0.793, "PBE0": 0.798, "ωB97M-V": 0.799, "MP2": 0.798, "CCSD(T)": 0.799, "ZBL": 0.822, "Kr–C": 0.879, "Molière": 0.999}, "formulas'_errors_in_%_of_r²SCAN's_area": {"ZBL": 3.0, "Kr–C": 10.1, "Molière": 25.1}, "nuclear_stopping": {"Al on Fe": {"energy_in_the_laboratory_eV": 1483, "eV_Å²": {"r²SCAN": 520.0, "ZBL": 536.0}}, "Fe on Al": {"energy_in_the_laboratory_eV": 3070, "eV_Å²": {"r²SCAN": 1080.0, "ZBL": 1110.0}}}}, {"energy_eV": 3000, "area_Å²": {"r²SCAN": 0.364, "LDA": 0.363, "PBE0": 0.364, "ωB97M-V": 0.365, "MP2": 0.364, "CCSD(T)": 0.364, "ZBL": 0.365, "Kr–C": 0.386, "Molière": 0.405}, "formulas'_errors_in_%_of_r²SCAN's_area": {"ZBL": 0.2, "Kr–C": 6.0, "Molière": 11.0}, "nuclear_stopping": {"Al on Fe": {"energy_in_the_laboratory_eV": 4449, "eV_Å²": {"r²SCAN": 712.0, "ZBL": 714.0}}, "Fe on Al": {"energy_in_the_laboratory_eV": 9209, "eV_Å²": {"r²SCAN": 1470.0, "ZBL": 1480.0}}}}]}, "electronic_states": {"about": "In r²SCAN. The screening is the energy as a share of the bare nuclei's repulsion. The spin is the excess of electrons with one spin over those with the other, or 2S. Where S² is well over S(S + 1), the determinant mixes several spin states, and its spin needn't be the true ground state's. Other methods' spins are given where their lowest configuration's differs. A dipole is positive if the second atom's end is. The next configuration's energy is over the lowest's, and is given only where one that was run lies within 1 eV. It has to differ in its numbers of σ, π, δ or φ electrons, or of doubly filled orbitals.", "values": [{"distance_Å": 0.15, "screening": 0.352, "electrons": "18 σ, 17 π, 4 δ", "spin": 1, "S²": 0.76, "highest_filled_level_eV": -3.26, "dipole_D": -2.41, "starts_tried": 5}, {"distance_Å": 0.2, "screening": 0.268, "electrons": "18 σ, 17 π, 4 δ", "spin": 1, "S²": 0.76, "highest_filled_level_eV": -3.34, "dipole_D": -2.69, "starts_tried": 7}, {"distance_Å": 0.25, "screening": 0.214, "electrons": "18 σ, 17 π, 4 δ", "spin": 1, "S²": 0.76, "highest_filled_level_eV": -3.0, "dipole_D": -2.95, "starts_tried": 7}, {"distance_Å": 0.3, "screening": 0.17, "electrons": "19 σ, 16 π, 4 δ", "spin": 1, "S²": 0.75, "highest_filled_level_eV": -5.97, "dipole_D": 1.81, "starts_tried": 6}, {"distance_Å": 0.35, "screening": 0.134, "electrons": "19 σ, 16 π, 4 δ", "spin": 1, "S²": 0.75, "highest_filled_level_eV": -5.71, "dipole_D": 1.75, "starts_tried": 6}, {"distance_Å": 0.4, "screening": 0.106, "electrons": "19 σ, 16 π, 4 δ", "spin": 1, "S²": 0.76, "highest_filled_level_eV": -5.43, "dipole_D": 1.56, "starts_tried": 5}, {"distance_Å": 0.45, "screening": 0.0857, "electrons": "19 σ, 16 π, 4 δ", "spin": 1, "S²": 0.76, "highest_filled_level_eV": -4.98, "dipole_D": 1.11, "starts_tried": 6}, {"distance_Å": 0.5, "screening": 0.0701, "electrons": "19 σ, 16 π, 4 δ", "spin": 1, "S²": 0.76, "highest_filled_level_eV": -4.48, "dipole_D": 0.54, "starts_tried": 6}, {"distance_Å": 0.6, "screening": 0.049, "electrons": "19 σ, 16 π, 4 δ", "spin": 1, "S²": 0.76, "highest_filled_level_eV": -3.9, "dipole_D": -0.1, "next_configuration_eV": 0.3, "starts_tried": 6}, {"distance_Å": 0.7, "screening": 0.0354, "electrons": "18 σ, 17 π, 4 δ", "spin": 1, "S²": 0.76, "highest_filled_level_eV": -3.54, "dipole_D": 0.92, "next_configuration_eV": 0.2, "starts_tried": 8}, {"distance_Å": 0.8, "screening": 0.025, "electrons": "19 σ, 16 π, 4 δ", "spin": 1, "S²": 0.77, "highest_filled_level_eV": -3.71, "dipole_D": 1.06, "next_configuration_eV": 0.23, "starts_tried": 16}, {"distance_Å": 0.9, "screening": 0.017, "electrons": "19 σ, 16 π, 4 δ", "spin": 1, "S²": 0.76, "highest_filled_level_eV": -3.59, "dipole_D": 1.97, "spin_in_other_methods": {"Hartree–Fock": 3}, "next_configuration_eV": 0.72, "starts_tried": 15}, {"distance_Å": 1.0, "screening": 0.0114, "electrons": "19 σ, 16 π, 4 δ", "spin": 1, "S²": 0.76, "highest_filled_level_eV": -3.5, "dipole_D": 2.4, "spin_in_other_methods": {"Hartree–Fock": 3}, "next_configuration_eV": 0.91, "starts_tried": 16}, {"distance_Å": 1.1, "screening": 0.00787, "electrons": "19 σ, 16 π, 4 δ", "spin": 1, "S²": 0.77, "highest_filled_level_eV": -2.8, "dipole_D": 2.27, "spin_in_other_methods": {"Hartree–Fock": 5}, "next_configuration_eV": 0.13, "starts_tried": 20}, {"distance_Å": 1.2, "screening": 0.00538, "electrons": "20 σ, 16 π, 3 δ", "spin": 3, "S²": 3.79, "highest_filled_level_eV": -3.76, "dipole_D": -1.15, "spin_in_other_methods": {"LDA": 1, "PBE0": 1, "ωB97M-V": 1, "Hartree–Fock": 5, "CCSD(T)": 1}, "next_configuration_eV": 0.02, "starts_tried": 20}, {"distance_Å": 1.3, "screening": 0.00367, "electrons": "20 σ, 16 π, 3 δ", "spin": 3, "S²": 3.79, "highest_filled_level_eV": -3.93, "dipole_D": -0.63, "spin_in_other_methods": {"LDA": 1, "ωB97M-V": 1, "Hartree–Fock": 5, "MP2": 1, "CCSD(T)": 1}, "next_configuration_eV": 0.09, "starts_tried": 24}, {"distance_Å": 1.4, "screening": 0.00248, "electrons": "20 σ, 16 π, 3 δ", "spin": 3, "S²": 3.8, "highest_filled_level_eV": -4.05, "dipole_D": -0.3, "spin_in_other_methods": {"Hartree–Fock": 5, "MP2": 1}, "next_configuration_eV": 0.52, "starts_tried": 21}, {"distance_Å": 1.5, "screening": 0.0016, "electrons": "20 σ, 16 π, 3 δ", "spin": 3, "S²": 3.82, "highest_filled_level_eV": -3.83, "dipole_D": -0.08, "spin_in_other_methods": {"Hartree–Fock": 5, "MP2": 5}, "next_configuration_eV": 0.23, "starts_tried": 25}, {"distance_Å": 1.6, "screening": 0.000944, "electrons": "21 σ, 16 π, 2 δ", "spin": 3, "S²": 3.99, "highest_filled_level_eV": -3.96, "dipole_D": 0.25, "next_configuration_eV": 0.02, "starts_tried": 22}, {"distance_Å": 1.8, "screening": 5.87e-05, "electrons": "21 σ, 16 π, 2 δ", "spin": 3, "S²": 4.21, "highest_filled_level_eV": -3.89, "dipole_D": 0.72, "spin_in_other_methods": {"MP2": 5}, "next_configuration_eV": 0.12, "starts_tried": 26}, {"distance_Å": 2.0, "screening": -0.000486, "electrons": "21 σ, 16 π, 2 δ", "spin": 3, "S²": 4.02, "highest_filled_level_eV": -4.06, "dipole_D": 1.14, "next_configuration_eV": 0.37, "starts_tried": 24}, {"distance_Å": 2.2, "screening": -0.000826, "electrons": "21 σ, 16 π, 2 δ", "spin": 3, "S²": 4.14, "highest_filled_level_eV": -4.23, "dipole_D": 1.05, "next_configuration_eV": 0.37, "starts_tried": 23}]}, "convergence_with_the_basis": [{"distance_Å": 0.3, "r²SCAN_eV": {"double_zeta": 2797.6, "triple_zeta": 2762.0, "quadruple_zeta": 2760.0}, "triple_over_quadruple_in_%": 0.1}, {"distance_Å": 0.7, "r²SCAN_eV": {"double_zeta": 249.0, "triple_zeta": 245.8, "quadruple_zeta": 245.6}, "triple_over_quadruple_in_%": 0.1}, {"distance_Å": 1.1, "r²SCAN_eV": {"double_zeta": 35.28, "triple_zeta": 34.84, "quadruple_zeta": 34.8}, "triple_over_quadruple_in_%": 0.1}, {"distance_Å": 1.6, "r²SCAN_eV": {"double_zeta": 2.959, "triple_zeta": 2.873, "quadruple_zeta": 2.869}, "triple_over_quadruple_in_%": 0.1}], "against_VASP": {"about": "How close VASP's PAW files can come. These are other runs than those above: r²SCAN without spin and with Fermi smearing of 0.3 eV, for the pair and its atoms, so that both codes treat spin and occupations alike. The values are free energies. VASP had its PBE-made files, a cubic box of 11 Å and the stated cutoff. Its error is against PySCF with all electrons, and includes those of its frozen cores, its overlapping spheres, its cutoff and its box, and that of PySCF's basis. The box's reached 3.5% in tests with Cs, at 3 eV. VASP's error is given as a percentage only where the all-electron repulsion is over 3 eV. A null is a run that didn't converge or finish, as VASP's may not where its spheres overlap far.", "values": [{"distance_Å": 0.7, "all_electrons_eV": 242.9, "VASP_eV": {"Al and Fe at 400 eV": 32.93, "Al and Fe_pv at 400 eV": 46.06, "Al_sv_GW and Fe_sv_GW at 900 eV": null}, "error_in_%": {"Al and Fe at 400 eV": -86.4, "Al and Fe_pv at 400 eV": -81.0}}, {"distance_Å": 0.8, "all_electrons_eV": 149.1, "VASP_eV": {"Al and Fe at 400 eV": 21.83, "Al and Fe_pv at 400 eV": 28.25, "Al_sv_GW and Fe_sv_GW at 900 eV": null}, "error_in_%": {"Al and Fe at 400 eV": -85.4, "Al and Fe_pv at 400 eV": -81.1}}, {"distance_Å": 0.9, "all_electrons_eV": 89.12, "VASP_eV": {"Al and Fe at 400 eV": 17.27, "Al and Fe_pv at 400 eV": 21.46, "Al_sv_GW and Fe_sv_GW at 900 eV": null}, "error_in_%": {"Al and Fe at 400 eV": -80.6, "Al and Fe_pv at 400 eV": -75.9}}, {"distance_Å": 1.0, "all_electrons_eV": 53.17, "VASP_eV": {"Al and Fe at 400 eV": 15.01, "Al and Fe_pv at 400 eV": 18.71, "Al_sv_GW and Fe_sv_GW at 900 eV": 13.59}, "error_in_%": {"Al and Fe at 400 eV": -71.8, "Al and Fe_pv at 400 eV": -64.8, "Al_sv_GW and Fe_sv_GW at 900 eV": -74.4}}, {"distance_Å": 1.1, "all_electrons_eV": 32.12, "VASP_eV": {"Al and Fe at 400 eV": 13.06, "Al and Fe_pv at 400 eV": 16.42, "Al_sv_GW and Fe_sv_GW at 900 eV": 21.09}, "error_in_%": {"Al and Fe at 400 eV": -59.4, "Al and Fe_pv at 400 eV": -48.9, "Al_sv_GW and Fe_sv_GW at 900 eV": -34.4}}, {"distance_Å": 1.2, "all_electrons_eV": 19.53, "VASP_eV": {"Al and Fe at 400 eV": 10.7, "Al and Fe_pv at 400 eV": 13.35, "Al_sv_GW and Fe_sv_GW at 900 eV": 17.73}, "error_in_%": {"Al and Fe at 400 eV": -45.2, "Al and Fe_pv at 400 eV": -31.6, "Al_sv_GW and Fe_sv_GW at 900 eV": -9.2}}, {"distance_Å": 1.3, "all_electrons_eV": 11.71, "VASP_eV": {"Al and Fe at 400 eV": 7.999, "Al and Fe_pv at 400 eV": 9.772, "Al_sv_GW and Fe_sv_GW at 900 eV": 11.69}, "error_in_%": {"Al and Fe at 400 eV": -31.7, "Al and Fe_pv at 400 eV": -16.5, "Al_sv_GW and Fe_sv_GW at 900 eV": -0.1}}, {"distance_Å": 1.4, "all_electrons_eV": 6.679, "VASP_eV": {"Al and Fe at 400 eV": 5.302, "Al and Fe_pv at 400 eV": 6.307, "Al_sv_GW and Fe_sv_GW at 900 eV": 6.835}, "error_in_%": {"Al and Fe at 400 eV": -20.6, "Al and Fe_pv at 400 eV": -5.6, "Al_sv_GW and Fe_sv_GW at 900 eV": 2.3}}, {"distance_Å": 1.5, "all_electrons_eV": 3.357, "VASP_eV": {"Al and Fe at 400 eV": 2.919, "Al and Fe_pv at 400 eV": 3.408, "Al_sv_GW and Fe_sv_GW at 900 eV": 3.449}, "error_in_%": {"Al and Fe at 400 eV": -13.0, "Al and Fe_pv at 400 eV": 1.5, "Al_sv_GW and Fe_sv_GW at 900 eV": 2.7}}, {"distance_Å": 1.6, "all_electrons_eV": 1.132, "VASP_eV": {"Al and Fe at 400 eV": 1.023, "Al and Fe_pv at 400 eV": 1.23, "Al_sv_GW and Fe_sv_GW at 900 eV": 1.178}}, {"distance_Å": 1.8, "all_electrons_eV": -1.307, "VASP_eV": {"Al and Fe at 400 eV": -1.294, "Al and Fe_pv at 400 eV": -1.26, "Al_sv_GW and Fe_sv_GW at 900 eV": -1.298}}, {"distance_Å": 2.0, "all_electrons_eV": -2.257, "VASP_eV": {"Al and Fe at 400 eV": -2.245, "Al and Fe_pv at 400 eV": -2.235, "Al_sv_GW and Fe_sv_GW at 900 eV": -2.254}}]}, "notes_on_the_results": {"doubts": ["At 1.1, 1.2, 1.3, 1.8 Å a coupled-cluster amplitude is over 0.25, so one determinant describes the pair poorly, and MP2 and CCSD(T) are less sure there.", "At 1.4 Å MP2 is over 1.5 eV and over 10% from CCSD(T), so its second order isn't enough there."]}, "run_times": ["a free atom's levels in PySCF, in r²SCAN and then Hartree–Fock, to choose its frozen core, 2 runs (1 atoms): 2 to 9 s each on 16 vCPUs (AMD EPYC).", "all-electron runs of a free atom in PySCF: a search of its configurations in r²SCAN, and then LDA, PBE0, ωB97M-V, Hartree–Fock, MP2 and CCSD(T), 2 runs (1 atoms): 10 to 97 s each on 16 vCPUs (AMD EPYC).", "all-electron runs of the pair at each distance in PySCF: a search of its configurations in r²SCAN, and then LDA, PBE0, ωB97M-V, Hartree–Fock, MP2 and CCSD(T) (2 atoms): 6,240 s on 16 vCPUs (AMD EPYC).", "a search of the pair's configurations, in all-electron Hartree–Fock in PySCF (2 atoms): 786 s on 16 vCPUs (AMD EPYC).", "all-electron runs of a free atom in PySCF, from each high-spin filling of its s and d orbitals: r²SCAN, LDA, PBE0, ωB97M-V, Hartree–Fock, MP2 and CCSD(T) (1 atoms): 153 s on 16 vCPUs (AMD EPYC).", "all-electron r²SCAN single points without spin in PySCF, of the pair and its atoms (2 atoms): 116 s on 16 vCPUs (AMD EPYC)."]}